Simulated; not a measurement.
{"formula": "Sr2Zn2In", "space_group": "C2/c", "property": "orbital make-up of the electronic states", "method": {"name": "r²SCAN, with Löwdin's projections of the states", "program": "our DFT code", "known_error": "In our tests on 61 crystals, our DFT code and VASP agreed within 0.05 eV on a centre and 1 point on a share nine times in ten, but another choice of orbitals often changes a share by 10 to 60% of itself, and typically moves a centre by 0.1 eV, or by 0.3 for an early metal's d and 0.7 for a metal's p."}, "notes": ["Our DFT code projects the states on free atoms' orbitals, made orthogonal by Löwdin's method, and our own script averages over energy, so counts and shares are approximate.", "A shell's centre is the mean energy of the middle 80% of its filled states, over all its element's atoms, and its marks are the means around their 10% and 90% points. Its count includes its share of the bonds, so a formally empty shell has one too.", "In our tests against measurement (in arXiv:1505.05245 and arXiv:2007.11150), r²SCAN put the d states of Zn and Cd 1.6 to 3.2 eV too high.", "Energies are from the Fermi level, and states are counted down to −17 eV. A shell may have gaps between its marks, so its centre is a mean and needn't be a level. Weight in a distant band can pull a mark far out, and the centre too.", "Densities of states are of both spins, and are converged to about 5%, except beside narrow peaks and in dips. Those at the Fermi level are averaged over about 0.1 eV, so beside a steep edge they take in its tail.", "The rest of the states lies in shells that aren't named, such as most elements' outer s, or in no orbital, as between the atoms. Most metals' empty p shells aren't projected on, so their neighbours' counts and shares take in part of that weight.", "The empty d shell of Sr is projected on for the shares, and not for the counts.", "The d shell of Sr is wide enough to take in part of the neighbours' states, so its weight at the Fermi level can be too high.", "These states are calculated without spin–orbit coupling, which would split In 5p."], "values": {"filled_shells": {"Zn 3d": {"electrons_per_atom": 10.0, "centre_eV": -7.33, "lower_mark_eV": -7.6, "upper_mark_eV": -7.1}, "In 5s": {"electrons_per_atom": 1.6, "centre_eV": -5.31, "lower_mark_eV": -7.4, "upper_mark_eV": -2.3}, "In 5p": {"electrons_per_atom": 3.6, "centre_eV": -1.62, "lower_mark_eV": -4.5, "upper_mark_eV": -0.4}}, "states_at_the_fermi_level_per_eV_per_atom": 0.43, "mean_states_per_eV_per_atom_in_ranges_from_the_fermi_level": {"−1.5 to 0 eV": 0.54, "−0.3 to 0 eV": 0.65, "0 to 0.3 eV": 0.35, "0 to 1.5 eV": 0.59}, "shares_at_the_fermi_level_percent": {"Sr 4d": 48, "In 5p": 21, "In 5s": 1, "the rest": 29}, "states_at_the_fermi_level_per_eV_per_atom_of_its_element": {"Sr 4d": 0.52, "Zn 3d": 0.005, "In 5s": 0.025, "In 5p": 0.46}}, "structure": {"cell": {"a": 10.471, "b": 6.233, "c": 8.654, "beta": 102.65}, "sites": [["Sr", "8f", 0.1475, 0.1414, 0.1473], ["Zn", "8f", 0.1434, 0.354, 0.4989], ["In", "4e", 0, 0.6292, 0.25]], "relaxed_in": "r²SCAN", "starting_structure": "a calculated one from the Alexandria database"}, "ground_state": {"method": "r²SCAN", "program": "our DFT code", "energy_above_hull_meV_per_atom": 5, "magnetic_order": "none"}, "notes_on_the_results": {"notes": ["Within 1.5 eV of the Fermi level the density of states, per eV and atom and averaged over about 0.1 eV, is highest (1.01) at +1.10 eV. Within 1.5 eV of the Fermi level it is lowest (0.34) at +0.15 eV."]}, "run_times": {"this_property": ["Our DFT code, r²SCAN single point with density of states, 2 runs (10 atoms, 245 k-points, 1,352-point k-mesh for the density of states): 41 to 43 s each on 16 vCPUs (AMD EPYC).", "Of these, the runs added for the analysis of the shells (methods run: r²SCAN) used 11 vCPU-minutes.", "Of these, the runs added for the analysis of the Fermi level (methods run: r²SCAN) used 11 vCPU-minutes.", "A calculation may also rest on runs that weren't added for it."]}}